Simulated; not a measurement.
{"formula": "Cs2VSeS2", "space_group": "C2/m", "property": "magnetic ground state among collinear orders", "method": {"name": "r²SCAN+rVV10", "program": "dft", "known_error": "On insulators without a U in our tests, it told rightly whether a magnet has a net moment or is an antiferromagnet in 124 of 135, missed measured ordered moments by 0.4 μB on average, and gave an order to 9 of 22 that really have none. Its competing phases and elements may have used any of our builds. Put on one zero, their energies agreed within 0.13 meV per atom in nine of ten, but about one magnetic run in fifty ended in another state."}, "caution": "Some of these results are doubtful; see the notes after them.", "values": {"magnetic_order": "none", "kind_of_order_is_decided_in_this_method": true, "net_moment_μB_per_formula_unit": 0.0}, "structure": {"cell": {"a": 13.793, "b": 7.255, "c": 10.01, "beta": 125.62}, "sites": [["Cs", "4i", 0.0754, 0, 0.354], ["Cs", "4i", 0.2814, 0, 0.1734], ["V", "4i", 0.3982, 0, 0.8416], ["Se", "4i", 0.3972, 0, 0.6132], ["S", "4g", 0, 0.2575, 0], ["S", "4i", 0.2209, 0, 0.7798]], "relaxed_in": "r²SCAN+rVV10", "starting_structure": "a calculated one from the Open Quantum Materials Database"}, "ground_state": {"method": "r²SCAN+rVV10", "program": "dft", "energy_above_hull_meV_per_atom": 6}, "notes_on_the_results": {"notes": ["No lower state came from starting with parallel or opposed spins. The first, coarse run had moments, which died in the relaxation.", "At its size, the gap in r²SCAN+rVV10 is typically 20 to 40% too narrow, by our tests, and can be under half the real one."]}}